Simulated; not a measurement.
{"formula": "Sr2MgCu3Ga4", "space_group": "P-4m2", "property": "optical response and colour of a metal", "method": {"name": "r²SCAN", "program": "dft", "known_error": "In our tests on 21 metals, its reflectance near 633 nm missed the measured one by 4 percentage points in the median, but by 19 to 28 in copper, TiN and AuAl₂, and in an earlier test by 38 in VN."}, "notes": ["The spectrum is that of independent particles, without local fields or spin–orbit coupling. The free electrons' damping isn't calculated, but taken as 0.1 eV. The transitions between bands are smeared by 0.1 eV, and their lifetimes, which would smooth peaks and dips, are left out.", "A reflectance is a flat surface's at normal incidence, and the colour is that of its mirror reflection in daylight. They and ε are means over polarisations. The film is free-standing and has that mean ε, and the sunlight is AM1.5G. The sphere is far smaller than the wavelength, and a value for a range is a mean over photon energy.", "r²SCAN puts the filled d bands of Cu too high, so any transitions from them begin too low, in a true metal by some tenths of an eV.", "The lowest plasmon is taken as the first energy at which ε₁ rises through zero with an ε₂ under 2, or under 5 if that zero is sharp. The strongest peak of energy loss can lie far higher. Over 8 eV ε₁ often grazes zero, so the plasmon can be many eV wide, and another zero could have counted. Its energy hasn't been tested against measurement."], "structure": {"cell": {"a": 4.279, "c": 10.844}, "sites": [["Sr", "2g", 0, 0.5, 0.2608], ["Mg", "1a", 0, 0, 0], ["Cu", "1b", 0.5, 0.5, 0], ["Cu", "2g", 0, 0.5, 0.6213], ["Ga", "1c", 0.5, 0.5, 0.5], ["Ga", "1d", 0, 0, 0.5], ["Ga", "2g", 0, 0.5, 0.8529]], "relaxed_in": "r²SCAN", "starting_structure": "a calculated one from the Alexandria database"}, "values": {"unscreened_plasma_energy_of_free_electrons_eV": 5.52, "least_unscreened_plasma_energy_over_polarisations_eV": 4.45, "polarisation_of_plasmon_and_onset": "across c", "lowest_plasmon_eV": 12.5, "interband_onset_eV": null, "reflectance_percent": {"450 nm": 45, "550 nm": 74, "633 nm": 75, "650 nm": 75}, "permittivity_at_633_nm": {"ε1": -15, "ε2": 12}, "interband_ε2": {"0.5 eV": 71, "0.75 eV": 40, "1 eV": 27, "1.25 eV": 20, "1.5 eV": 22, "2 eV": 11, "3 eV": 7.0, "5 eV": 4.8}, "plasmonic_quality_−ε1/ε2_at_633_nm": 1.2, "colour_CIELAB": {"L*": 88, "a*": -7, "b*": 21, "C*": 22}, "sunlight_absorbed_by_an_opaque_piece_percent": 28, "daylight_through_a_10_nm_film_percent": 39, "width_of_hyperbolic_range_eV": 0.0, "absorption_of_a_small_sphere_in_water_um2_per_um3": {"400 to 700 nm": 30, "700 to 1350 nm": 4.0}, "mean_interband_ε2_from_800_to_2500_nm": 32}, "ground_state": {"method": "r²SCAN", "program": "dft", "energy_above_hull_meV_per_atom": 103, "magnetic_order": "none"}, "notes_on_the_results": {"notes": ["The free electrons' plasma energy is 5.52 eV (6.0 across c and 4.5 along c). The plasmon is given for light polarised across c, where the crystal conducts best. With the transitions between bands, the lowest plasmon lies at 12.50 eV, where that polarisation's ε₁ rises through zero and ε₂, with the free electrons' part, is 0.44. By axis, the lowest plasmons are: none under 8 eV across c and 2.78 eV along c.", "Up to 8 eV, the mean ε₂ of the transitions between bands has a local peak of 7.8 at 4.1 eV. For light polarised across c, the ε₂ of the transitions between bands is already over 1 at 0.3 eV, the lowest energy that is looked at, so no onset is given. A clear window, in which it stays under 1 just above the plasmon, is looked for only where the plasmon lies under 5 eV.", "At 633 nm, depending on the polarisation, it reflects 74% across c and 77% along c, a contrast of 3 points.", "Between 0.5 and 5 eV, a small sphere of it in water absorbs with its most prominent peak at 2.63 eV, where its cross-section for each volume is 63 μm² per μm³ and ε is −3.2 + 2.7i for the polarisation that absorbs most. By 5 eV that cross-section has risen further, to 109. The sphere's plasmon needs ε₁ near −3.5 and a small ε₂.", "From 3.60 eV to 4.08 eV, ε₁ is negative for one polarisation and positive for another, and that is the widest of several such stretches. But to count as hyperbolic it has to be larger in size than ε₂ in both, and no such range is 0.05 eV wide. Within that stretch it comes nearest at 3.96 eV, where ε is −2.6 + 7.3i across c and 0.65 + 8.0i along c."]}, "run_times": {"this_property": ["r²SCAN single point with independent-particle optics (10 atoms, 294 k-points, 147-point k-mesh for the optics, 141 bands, k·p interpolation between the k-points): 3.2 min on 4 vCPUs (Intel Xeon)."]}}